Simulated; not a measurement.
{"formula": "BaP", "space_group": "P-62m", "property": "dielectric response", "method": {"name": "r²SCAN perturbation theory for the field, and r²SCAN+rVV10 finite displacements for the vibrations, at 0 K", "program": "dft", "known_error": "In our tests against measurements, in r²SCAN, electronic permittivities of main-group and closed-shell compounds were typically 4% too high (65 crystals), and static ones under 20 were 4% off (85, mostly measured at room temperature)."}, "notes": ["In our tests on crystals that have gaps under 1.5 eV and no Pb or Bi, the electronic permittivity was up to 40% off.", "The indices and the reflectance, at normal incidence, hold well below the gap and above the vibrations, and the polarisability is by Clausius and Mossotti's relation. A single permittivity is a mean over directions, and the single index and the reflectance follow from the mean electronic permittivity. The principal indices are listed lowest first, and the birefringence is their spread.", "Tensors have x along a and y in the plane of a and b, and a Born tensor is that of the atom at its site's listed position, with a row for each direction of the field. An element's sites are numbered in the structure's order.", "The listed frequencies are harmonic, at Γ and transverse, with each degenerate set given once. Stability away from Γ wasn't calculated.", "The static permittivity is for a cell that keeps its shape, so it leaves out any part from a piezoelectric strain."], "caution": "Some of these results are doubtful; see the notes after them.", "structure": {"cell": {"a": 8.471, "c": 6.382}, "sites": [["Ba", "3f", 0.3006, 0, 0], ["Ba", "3g", 0.6375, 0, 0.5], ["P", "2e", 0, 0, 0.3252], ["P", "4h", "1/3", "2/3", 0.1799]], "relaxed_in": "r²SCAN+rVV10", "starting_structure": "a calculated one from the Open Quantum Materials Database"}, "values": {"static_permittivity": 13.8, "electronic_permittivity": 7.14, "ionic_permittivity": 6.62, "refractive_index": 2.67, "principal_refractive_indices": [2.54, 2.54, 2.916], "birefringence": 0.376, "reflectance_below_the_gap": 0.207, "electronic_polarisability_Å3_per_formula_unit": 10.6, "static_permittivity_tensor": [[11.2, 0, 0], [0, 11.2, 0], [0, 0, 18.9]], "electronic_permittivity_tensor": [[6.45, 0, 0], [0, 6.45, 0], [0, 0, 8.51]], "born_charges_e": [{"site": "Ba1", "mean": 2.18, "tensor": [[2.26, 0, 0], [0, 2.19, 0], [0, 0, 2.1]]}, {"site": "Ba2", "mean": 2.48, "tensor": [[2.35, 0, 0], [0, 2.23, 0], [0, 0, 2.86]]}, {"site": "P1", "mean": -2.29, "tensor": [[-2.28, 0, 0], [0, -2.28, 0], [0, 0, -2.31]]}, {"site": "P2", "mean": -2.35, "tensor": [[-2.25, 0.01, 0], [-0.01, -2.25, 0], [0, 0, -2.56]]}], "infrared_active_frequencies_cm-1": [78, 93, 95, 109, 127, 156, 184, 199, 204], "permittivity_that_each_adds": [0.28, 0.01, 0.1, 0.21, 2.57, 0.69, 2.06, 0.65, 0.06], "other_optical_frequencies_cm-1": [73, 78, 80, 84, 117, 119, 129, 138, 179, 189, 367, 373, 437], "highest_polar_longitudinal_frequency_cm-1": 243}, "ground_state": {"method": "r²SCAN+rVV10", "program": "dft", "energy_above_hull_meV_per_atom": 3, "magnetic_order": "none"}, "notes_on_the_results": {"notes": ["The least direct gap is only 0.84 eV in r²SCAN+rVV10, whose gaps are usually too narrow, so the electronic permittivity and the figures that grow with it may be too large. In our tests r²SCAN's ε∞ was 7% above measurement in GaAs, but 29% in Cu₂O, whose band edge has d states.", "Of the 6.62 that the ions add to the mean permittivity, 2.57 comes from the vibration at 127 cm⁻¹ (kinetic energy 88% P and 12% Ba), 2.06 from that at 184 cm⁻¹ (86% P and 14% Ba) and 0.69 from that at 156 cm⁻¹ (88% P and 12% Ba). The lowest vibration that adds 0.1 or more is at 78 cm⁻¹ (98% Ba), and adds 0.28. The polar vibrations' mean frequency, weighted by what each adds and taken over inverse squares, is 139 cm⁻¹.", "The lowest optical vibration's kinetic energy is 91% Ba, and the highest one's 100% P.", "The remaining notes are on the crystal's structure and ground state.", "At its size, the gap in r²SCAN+rVV10 is typically 20 to 40% too narrow, by our tests, and can be under half the real one."]}, "run_times": {"this_property": ["r²SCAN+rVV10 finite-difference Γ-point phonons with their ground state (12 atoms, 80 k-points): 59 s on 16 vCPUs (AMD EPYC).", "r²SCAN DFPT permittivity and Born charges with their ground state (12 atoms, 80 k-points, further k-points of its own for the field's response): 26 s on 16 vCPUs (AMD EPYC).", "Together these used 23 vCPU-minutes."]}}